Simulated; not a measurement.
{"material": "amorphous SiO₂/largely crystalline HfO₂ with an oxide layer of 50% Ba and 50% Th", "family": "dipole layers between amorphous silica and largely crystalline hafnia", "design": {"dopant": "Ba", "codopant": "Th", "share": 50}, "added_cations_1e14_per_cm2": {"Ba": 3.63, "Th": 3.63}, "method": "Learned potentials made this structure. NEP89 quenched the two films, and PET-MAD relaxed them, and then, with every mass set to 25 u, melted the middle of the stack at 5000 K, held it at 3200 K for 4.5 ps, cooled it to 1400 K in 9 ps and then to 100 K, and relaxed it. r²SCAN at 500 eV (PAW, Γ point, dipole correction) then relaxed it for up to 12 steps, towards 0.12 eV/Å. Atoms tagged 0 stayed where the potentials put them, and those tagged 2 moved as one body. The undoped stacks' and crystalline oxides' values were calculated beforehand in the DFT code, with the same PAW files. A threshold shift is the vacuum step of a blank, which is the same stack with a layer of HfO₂, less this stack's.", "check_against_measurements": "This method missed its check: for six elements, differences between mean shifts were 0.32 V off, where 0.25 was allowed and predicting no change gives 0.44. That supports a large change's direction, and not its size. The other quantities are unchecked. No measured shift was compared for Ba. No measured shift was compared for Th.", "limits": "There is no silicon channel, gate metal or fixed charge, and the layer was put at the interface by hand. The potentials have no explicit long-range electrostatics. PET-MAD's energies favour large dipoles more than r²SCAN's do, so it probably exaggerates differences between layers. The slab's free faces can set its gap. The melt's height is fixed by an assumed volume for each oxide, which the added thickness mostly repeats.", "note": "This is one small glass. Its step scatters from glass to glass by 0.6 to 1.2 V, depending on the layer, so only the mean of many is a prediction. A state's shares are as the DFT code divides it among the atoms, and another division would give other shares.", "zero_of_the_shifts": "The blank only adds HfO₂ to HfO₂, which should shift nothing, yet its vacuum step lies 0.26 ± 0.05 V from that of the stack with no layer, for an unknown cause. So the zero of these shifts is unsure by about that much, and those from the blank were mostly more negative than the measured ones.", "threshold_shift_of_all_cells_V": {"mean": -1.018, "standard_error": 0.074, "cells": 128, "mean_from_the_stack_with_no_layer": -0.753}, "r2SCAN": {"vacuum_step_hafnia_less_silica_eV": -0.738, "slab_gap_eV": 4.003, "highest_filled_state_shares": {"O": 0.95, "Si": 0.04, "Hf": 0.0, "Th": 0.0, "Ba": 0.02}, "lowest_empty_state_shares": {"O": 0.5, "Si": 0.1, "Hf": 0.01, "Th": 0.34, "Ba": 0.05}, "threshold_shift_V": -0.551, "largest_force_left_eV_per_angstrom": 0.082, "dopants": {"Ba": {"effective_coordination_number": 5.29, "oxygen_bond_angstrom": 2.738, "share_of_its_oxygens_on_Si": 0.76, "share_of_its_oxygens_on_Hf": 0.29}, "Th": {"effective_coordination_number": 5.92, "oxygen_bond_angstrom": 2.349, "share_of_its_oxygens_on_Si": 0.55, "share_of_its_oxygens_on_Hf": 0.5}}, "Si_O_Si_bridges": 39, "oxygens_on_one_Si": 18, "O_O_bonds": 0}, "structure_from_the_learned_potentials": {"cell_angstrom": [10.5, 10.5, 30.0], "elements": "O O O Si O Si Si Si Si O O O Si O O Si O O Si O Si O O Si O Si O Si O Si O O O O O Si O O Si O Si O O O O O O Si O O O O O O O Si O Si Si Si Si O Si O O O O O Si O O O O Hf O Hf Hf O O O O O O O O O Hf Hf O O O Hf O Hf O O O O Hf O Hf O O O Hf O Hf Hf O O O O Hf Hf Hf O Hf Hf O Hf O O O Hf Hf Hf O O O Hf O Hf O O O O O O O O Hf O O O O O Th O O O O O Ba Th O O Ba Ba Th O Ba O O Th", "tags": "10100111100101111100001100001000111111010101001000010001111010110101010022122122122221112121112222212211211121221221111211112212122111212111122211111111111111111111", "positions_angstrom": [[2.619, 4.9, 10.744], [8.64, 5.703, 7.752], [2.526, 9.896, 9.287], [5.654, 4.928, 6.942], [6.681, 10.021, 9.051], [6.253, 1.097, 9.345], [9.132, 3.73, 14.095], [0.855, 5.427, 17.07], [1.562, 4.754, 9.516], [6.353, 4.644, 8.388], [8.553, 8.902, 7.633], [2.562, 1.502, 14.415], [1.719, 0.686, 8.733], [5.897, 9.562, 11.77], [0.089, 8.978, 12.245], [0.001, 8.162, 10.848], [4.353, 8.098, 10.171], [1.931, 9.365, 14.188], [2.967, 1.622, 6.163], [2.766, 3.223, 5.852], [8.082, 9.222, 9.131], [2.188, 3.916, 8.221], [7.264, 8.008, 10.004], [3.028, 0.027, 13.912], [8.873, 7.211, 5.604], [7.969, 4.474, 8.598], [9.904, 9.843, 5.592], [2.728, 4.519, 6.806], [9.172, 4.369, 12.477], [0.227, 0.651, 6.133], [0.451, 7.987, 6.974], [4.494, 1.259, 5.67], [5.436, 1.646, 12.929], [9.531, 9.226, 9.982], [8.184, 4.708, 10.17], [2.869, 8.376, 9.557], [1.187, 1.518, 9.976], [7.168, 9.628, 14.724], [8.563, 2.838, 6.21], [3.491, 10.47, 12.357], [8.208, 5.837, 6.181], [7.423, 1.891, 10.082], [2.876, 1.287, 7.758], [4.961, 1.1, 10.378], [8.455, 3.114, 7.824], [5.592, 3.574, 6.076], [0.281, 3.683, 14.332], [9.53, 8.482, 6.42], [0.432, 0.506, 7.749], [6.58, 5.996, 6.134], [1.726, 0.815, 5.471], [1.542, 7.894, 10.446], [4.114, 5.325, 7.067], [0.811, 6.047, 8.76], [7.326, 1.817, 5.795], [0.769, 8.364, 13.622], [6.249, 0.953, 16.09], [5.856, 8.101, 10.94], [5.814, 9.942, 15.57], [1.43, 6.865, 7.508], [5.003, 0.461, 11.904], [1.761, 5.754, 6.357], [9.484, 5.09, 11.059], [0.236, 4.247, 10.435], [8.563, 4.352, 5.525], [9.756, 6.698, 11.164], [5.712, 1.647, 7.909], [5.982, 6.826, 11.909], [5.797, 2.002, 6.338], [0.093, 6.681, 16.492], [2.737, 7.598, 8.138], [9.898, 2.016, 5.829], [8.272, 3.122, 22.715], [9.746, 10.121, 24.1], [3.942, 3.46, 19.33], [9.748, 3.121, 24.1], [1.909, 8.371, 22.997], [7.1, 8.391, 20.879], [0.542, 4.869, 24.468], [3.022, 6.621, 22.712], [6.608, 2.76, 18.743], [5.743, 6.623, 22.518], [8.601, 1.372, 24.528], [3.35, 4.871, 24.526], [8.27, 6.624, 22.716], [4.618, 8.291, 20.141], [5.612, 3.005, 20.422], [4.217, 8.37, 18.042], [0.541, 8.372, 24.47], [4.315, 1.355, 20.635], [5.742, 10.122, 22.519], [5.438, 10.172, 20.407], [7.251, 6.967, 18.757], [0.809, 6.514, 20.246], [0.495, 3.12, 22.512], [5.79, 1.371, 24.475], [3.024, 3.122, 22.712], [8.601, 8.374, 24.529], [4.496, 3.12, 24.102], [1.58, 1.326, 20.795], [7.159, 1.373, 23.004], [3.349, 1.372, 24.525], [4.386, 10.239, 14.804], [10.289, 4.215, 17.154], [7.161, 4.872, 23.002], [1.411, 6.888, 13.348], [5.956, 6.748, 20.281], [0.593, 10.033, 20.297], [0.493, 10.12, 22.513], [6.488, 4.85, 20.774], [0.493, 6.622, 22.513], [8.602, 4.874, 24.528], [8.239, 8.69, 18.993], [7.157, 8.373, 23.005], [1.911, 4.87, 22.997], [1.701, 5.82, 18.445], [3.6, 4.704, 17.837], [2.931, 1.489, 19.087], [9.258, 2.506, 20.001], [4.493, 10.121, 24.103], [1.625, 8.381, 20.871], [4.973, 4.21, 16.493], [1.413, 2.899, 18.699], [0.398, 3.427, 20.364], [1.91, 1.372, 22.996], [9.746, 6.622, 24.1], [10.255, 8.11, 19.103], [5.79, 4.871, 24.472], [9.897, 5.187, 20.038], [4.494, 6.62, 24.102], [5.745, 3.121, 22.518], [8.469, 0.59, 15.679], [8.657, 2.161, 14.198], [8.794, 1.834, 17.191], [3.348, 8.371, 24.524], [4.595, 6.295, 18.568], [0.541, 1.372, 24.468], [6.858, 1.338, 20.896], [1.831, 4.904, 20.938], [9.167, 10.294, 19.977], [8.027, 1.366, 19.058], [3.021, 10.122, 22.713], [8.27, 10.122, 22.716], [5.789, 8.371, 24.477], [4.035, 10.275, 18.715], [6.762, 10.143, 18.891], [0.496, 8.885, 16.816], [3.833, 4.14, 13.537], [3.186, 2.101, 17.025], [5.524, 8.728, 16.583], [10.481, 0.452, 15.647], [2.576, 8.2, 17.11], [9.693, 1.436, 11.283], [4.632, 2.475, 15.199], [8.204, 4.764, 14.862], [10.056, 8.38, 14.644], [5.421, 4.098, 11.306], [7.817, 4.692, 17.559], [1.932, 4.792, 13.089], [8.712, 9.491, 17.148], [7.771, 7.224, 13.905], [1.287, 0.135, 18.458], [2.134, 4.707, 16.256], [0.901, 2.344, 16.485]]}, "structure_after_r2SCAN": {"cell_angstrom": [10.5, 10.5, 30.0], "elements": "O O O Si O Si Si Si Si O O O Si O O Si O O Si O Si O O Si O Si O Si O Si O O O O O Si O O Si O Si O O O O O O Si O O O O O O O Si O Si Si Si Si O Si O O O O O Si O O O O Hf O Hf Hf O O O O O O O O O Hf Hf O O O Hf O Hf O O O O Hf O Hf O O O Hf O Hf Hf O O O O Hf Hf Hf O Hf Hf O Hf O O O Hf Hf Hf O O O Hf O Hf O O O O O O O O Hf O O O O O Th O O O O O Ba Th O O Ba Ba Th O Ba O O Th", "tags": "10100111100101111100001100001000111111010101001000010001111010110101010022122122122221112121112222212211211121221221111211112212122111212111122211111111111111111111", "positions_angstrom": [[2.618, 4.921, 10.746], [8.64, 5.703, 7.752], [2.533, 9.899, 9.267], [5.654, 4.928, 6.942], [6.681, 10.021, 9.051], [6.249, 1.094, 9.33], [9.2, 3.784, 13.95], [1.017, 5.607, 16.728], [1.566, 4.757, 9.524], [6.353, 4.644, 8.388], [8.553, 8.902, 7.633], [2.67, 1.608, 14.325], [1.719, 0.686, 8.733], [5.908, 9.574, 11.721], [0.195, 9.165, 12.094], [0.036, 8.238, 10.774], [4.374, 8.104, 10.146], [1.981, 9.46, 14.121], [2.967, 1.622, 6.163], [2.766, 3.223, 5.852], [8.082, 9.222, 9.131], [2.188, 3.916, 8.221], [7.276, 8.004, 9.99], [3.092, 0.124, 13.839], [8.873, 7.211, 5.604], [7.969, 4.474, 8.598], [9.904, 9.843, 5.592], [2.728, 4.519, 6.806], [9.179, 4.576, 12.449], [0.227, 0.651, 6.133], [0.451, 7.987, 6.974], [4.494, 1.259, 5.67], [5.49, 1.658, 12.821], [9.536, 9.28, 9.931], [8.188, 4.76, 10.155], [2.893, 8.385, 9.542], [1.215, 1.545, 9.961], [7.267, 9.74, 14.42], [8.563, 2.838, 6.21], [3.502, 10.511, 12.277], [8.208, 5.837, 6.181], [7.378, 1.946, 10.058], [2.876, 1.287, 7.758], [4.932, 1.081, 10.31], [8.455, 3.114, 7.824], [5.592, 3.574, 6.076], [0.345, 3.698, 14.156], [9.53, 8.482, 6.42], [0.432, 0.506, 7.749], [6.58, 5.996, 6.134], [1.726, 0.815, 5.471], [1.564, 7.897, 10.4], [4.114, 5.325, 7.067], [0.811, 6.047, 8.76], [7.326, 1.817, 5.795], [0.792, 8.517, 13.475], [6.423, 1.032, 15.875], [5.871, 8.103, 10.925], [5.958, 10.043, 15.335], [1.43, 6.865, 7.508], [5.02, 0.465, 11.828], [1.761, 5.754, 6.357], [9.509, 5.187, 11.001], [0.207, 4.269, 10.384], [8.563, 4.352, 5.525], [9.771, 6.796, 11.086], [5.712, 1.647, 7.909], [5.982, 6.842, 11.908], [5.797, 2.002, 6.338], [0.161, 6.838, 16.23], [2.737, 7.598, 8.138], [9.898, 2.016, 5.829], [8.504, 3.36, 22.37], [9.978, 10.359, 23.754], [4.198, 3.694, 19.039], [9.98, 3.36, 23.754], [2.14, 8.609, 22.651], [7.306, 8.61, 20.551], [0.774, 5.108, 24.122], [3.254, 6.859, 22.367], [6.789, 2.921, 18.379], [5.974, 6.861, 22.173], [8.832, 1.611, 24.183], [3.581, 5.11, 24.181], [8.502, 6.863, 22.371], [4.82, 8.523, 19.866], [5.86, 3.23, 20.086], [4.374, 8.554, 17.784], [0.773, 8.61, 24.125], [4.556, 1.591, 20.338], [5.973, 10.36, 22.173], [5.644, 10.395, 20.087], [7.41, 7.191, 18.433], [1.039, 6.755, 19.91], [0.727, 3.359, 22.166], [6.022, 1.609, 24.13], [3.256, 3.36, 22.366], [8.833, 8.612, 24.183], [4.727, 3.358, 23.757], [1.8, 1.547, 20.463], [7.391, 1.611, 22.658], [3.58, 1.61, 24.18], [4.466, 10.328, 14.698], [10.527, 4.346, 16.878], [7.392, 5.11, 22.657], [1.411, 7.041, 13.232], [6.134, 6.952, 19.954], [0.799, 10.279, 19.96], [0.724, 10.358, 22.168], [6.748, 5.07, 20.416], [0.725, 6.86, 22.168], [8.834, 5.112, 24.182], [8.412, 8.892, 18.724], [7.389, 8.611, 22.66], [2.143, 5.108, 22.651], [1.881, 6.013, 18.082], [3.754, 4.891, 17.535], [3.185, 1.746, 18.81], [9.478, 2.79, 19.51], [4.724, 10.359, 23.758], [1.859, 8.63, 20.512], [5.118, 4.479, 16.2], [1.698, 3.194, 18.44], [0.6, 3.679, 20.045], [2.142, 1.61, 22.65], [9.978, 6.86, 23.754], [10.438, 8.334, 18.817], [6.022, 5.109, 24.127], [10.108, 5.444, 19.729], [4.725, 6.858, 23.757], [5.977, 3.359, 22.172], [8.61, 0.657, 15.353], [8.71, 2.219, 13.873], [8.988, 1.968, 16.826], [3.58, 8.61, 24.179], [4.726, 6.485, 18.333], [0.773, 1.61, 24.122], [7.106, 1.569, 20.556], [2.058, 5.152, 20.588], [9.38, 10.535, 19.652], [8.225, 1.557, 18.69], [3.252, 10.36, 22.367], [8.502, 10.361, 22.37], [6.021, 8.61, 24.132], [4.213, 10.488, 18.419], [6.953, 10.345, 18.573], [0.629, 9.038, 16.558], [4.004, 4.171, 13.416], [3.398, 2.388, 16.792], [5.723, 8.806, 16.341], [10.619, 0.575, 15.345], [2.724, 8.389, 16.889], [9.67, 1.482, 11.226], [4.828, 2.612, 15.01], [8.279, 4.727, 14.832], [10.035, 8.571, 14.446], [5.375, 4.101, 11.157], [8.136, 4.891, 17.483], [2.076, 4.952, 13.204], [8.865, 9.648, 16.866], [7.753, 7.193, 13.92], [1.427, 0.436, 18.083], [2.28, 5.008, 15.8], [1.012, 2.392, 16.314]]}, "run_times": ["melt and quench of 2 cells with the learned potential PET-MAD, 64 runs (164 atoms): 2,105 to 6,146 s each on 4 vCPUs (AMD EPYC, Intel Xeon).", "r²SCAN relaxation, 128 runs (164 atoms): 163 to 2,644 s each on 16 vCPUs (AMD EPYC, Intel Xeon).", "HSE06 single point, 4 runs (164 atoms): 470 to 730 s each on 16 vCPUs (AMD EPYC, Intel Xeon)."]}